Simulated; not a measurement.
{"formula": "Mn3Zn", "space_group": "P4/mmm", "property": "magnetic ground state among collinear orders", "method": {"name": "r²SCAN", "program": "dft", "known_error": "On metals of V to Ni other than oxides and halides in our tests, it told rightly whether a magnet has a net moment or is an antiferromagnet in 82 of 96, made strong magnets' net moments 14% too large on average, and gave moments to 13 of 22 that have no magnetic order. Its competing phases and elements may have used any of our builds. Put on one zero, their energies agreed within 0.13 meV per atom in nine of ten, but about one magnetic run in fifty ended in another state."}, "notes": ["The moments are spins alone, and a site's is that within a sphere whose radius is about 0.4 of its atom's shortest bond.", "A label such as Mn1 counts that element's sites, in the structure's order.", "Moments that are too large can reverse the polarisation's sign, as they do in iron.", "In our tests r²SCAN made most magnetic metals' net moments too large, a few by over half. A weak moment can be several times too large, and even a large one may not be real.", "r²SCAN's large moments on Mn made several metals' volumes over 5% too large in our tests."], "caution": "Some of these results are doubtful; see the notes after them.", "values": {"magnetic_order": "ferrimagnetic", "kind_of_order_is_decided_in_this_method": true, "net_moment_μB_per_formula_unit": 3.78, "magnetisation_T": 0.76, "site_moments_μB": {"Mn1": -3.77, "Mn2": 3.79, "Zn": -0.08}, "spin_polarisation_at_fermi_level_percent": -2, "list_of_orders": [{"order": "spins opposed in all of the Mn1–Mn2 pairs at 2.67 Å and all of the Mn2–Mn2 pairs at 2.85 Å", "energy_meV_per_magnetic_atom": -205}, {"order": "the ground state's order (spins opposed in all of the Mn1–Mn2 pairs at 2.67 Å and none of the Mn2–Mn2 pairs at 2.85 Å)", "energy_meV_per_magnetic_atom": -204}, {"order": "spins opposed in half of the Mn1–Mn2 pairs at 2.67 Å and all of the Mn2–Mn2 pairs at 2.85 Å", "energy_meV_per_magnetic_atom": -169}, {"order": "parallel spins", "energy_meV_per_magnetic_atom": 0}]}, "structure": {"cell": {"a": 3.094, "c": 6.058}, "sites": [["Mn", "1a", 0, 0, 0], ["Mn", "2h", 0.5, 0.5, 0.2509], ["Zn", "1b", 0, 0, 0.5]], "relaxed_in": "r²SCAN", "starting_structure": "a calculated one from the Alexandria database"}, "ground_state": {"method": "r²SCAN", "program": "dft", "energy_above_hull_meV_per_atom": 5}, "notes_on_the_results": {"notes": ["By their coarse meshes of k-points, the list's energies can be several meV off.", "The polarisation is averaged over about 0.1 eV, and is negative since it favours the minority spin.", "The crystal's relaxation moved far from the starting structure.", "The crystal's relaxation began in space group Pmmm with 4 atoms in the primitive cell, and ended within 0.03 Å of the higher symmetry of space group P4/mmm.", "Spins are opposed in all of the Mn1–Mn2 pairs at 2.66 Å and in none of the Mn2–Mn2 pairs at 3.02 Å.", "This is the lowest state found from 28 collinear starts. The list's distances and energies, per Mn, are from rougher runs with fewer k-points, on one structure from earlier in the search, far from the final one. With the two compared states relaxed and with the full k-points, this state lies 169 meV per Mn below parallel spins. The order that is lowest in the list ends 9.9 meV per Mn above this one. The list leaves out further states, from −44 up.", "By our own fit to the orders' energies, the couplings compete. So a non-collinear order, which this search leaves out, may be lower."]}}